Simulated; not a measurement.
{"material": "rock-salt CaO with 8 Zn for Ca in 16 formula units, with its cations in a quasi-random order, stress-free", "wanted": "its energy against competing phases", "series": ["rock-salt MO with 8 Zn for M in 16 formula units, with its cations in a quasi-random order, stress-free: M changes", "rock-salt CaO with 8 M for Ca in 16 formula units, with its cations in a quasi-random order, stress-free: M changes", "rock-salt CaO with n times 1 Zn for Ca, with its cations in a quasi-random order, stress-free: the share changes"], "method": "Plane-wave PAW DFT in VASP 6.6.1 (a patched build, r10 and r13), at 0 K and without spin, in a neutral periodic cell, Ca₈Zn₈O₁₆. It has a cutoff of 600 eV, mostly the GW potentials, a correction for Pulay stress, and 16 k-points, moved a quarter of a step off Γ. Its cations' order is the one in that cell whose pair correlations are nearest to a random alloy's. The learned potential PET-MAD searched for distortions from 34 shaken starts, and PBEsol relaxed its lowest minimum. As the cell repeats, its added Zn atoms form an endless network of sites under 4 Å apart. Each functional relaxed the atoms and the lattice itself, and went on downhill wherever a vibration at Γ was unstable, alone or with a strain, whose stiffness was taken from the learned potential. So only distortions with this cell's period were tried. Each other phase has its own search and relaxations, in a cell and on a k-mesh of its own. The wurtzite cell had no test of its vibrations in DFT. HSE06's energies are for the r²SCAN+rVV10 structures, as PBEsol's on a fine k-mesh plus the hybrid's change from it on a coarse one.", "definitions": "A formula unit is that of the undoped host, CaO, with its share of any added or missing atoms. Energies have no zero-point or thermal part, and no surfaces. A cell's framework is the bonds of the cations on Ca's sites, up to 1.3 times each one's mean length. The cell counts as its phase while it keeps most of the ideal framework's bonds, gains few others, and keeps roughly its shape, so it may be tilted, distorted, or rebuilt around a dopant. Coordinations are Hoppe's effective ones. Wurtzite includes its flattened form, in which each atom has five bonds. Other compounds of these elements, which weren't tried, may lie lower.", "known_errors": ["Against measurements, where the first method is judged by marks that were set beforehand.", "Whether (Be,Mg)O films grow as rock salt or as wurtzite, in r²SCAN+rVV10, PBEsol, the LDA and HSE06: it's right in 2, 2, 2 and 2 of 2 (mark 100%). That passes.", "No energy of splitting has a check against measurements.", "In four cases, finer k-meshes moved these energies by up to 1.5 meV per formula unit (6% of that difference), and HSE06's by up to 4 meV (1% of that one).", "A doped cell is one arrangement, and not an average over them. So the arrangement, and the cell's shape, can decide the sign of a change, and of a trend with the share.", "The learned potential slightly favours polar forms. Of the first 135 cells that were searched again from another seed, two ended lower, by 1 and 4 meV per formula unit. "], "a_formula_unit_could_split_into": {"rock-salt CaO": 0.5, "wurtzite ZnO": 0.5}, "the wurtzite phase's energy over the rock-salt one's, in meV per formula unit": {"r²SCAN+rVV10": 73.1, "PBEsol": 15.1, "LDA": 44.5, "HSE06": -22.9, "methods_agree_on_the_sign": "no"}, "its energy over the compounds into which it could split, in meV per formula unit": {"r²SCAN+rVV10": 189.1, "PBEsol": 191.7, "LDA": 197.2, "HSE06": 233.2, "methods_agree_on_the_sign": "yes"}, "changes": {"from": "rock-salt CaO, stress-free", "the wurtzite phase's energy over the rock-salt one's, in meV per formula unit": {"r²SCAN+rVV10": -168.3, "PBEsol": -164.6, "LDA": -177.5, "HSE06": -183.6, "methods_agree_on_the_sign": "yes"}}, "each_phase_in_r²SCAN+rVV10": {"rock-salt": {"space_group": "P1", "a_b_c_A": [4.583, 4.511, 4.596], "volume_per_formula_unit_A3": 23.76, "mean_bond_A_and_coordination": {"Zn": [2.118, 4.8], "Ca": [2.325, 5.9]}, "framework's_bonds": {"ideal": 96, "lost": 5, "new": 0}, "largest_shift_from_an_ideal_site_A": 0.55, "HSE06_gap_eV": 3.84}, "wurtzite": {"space_group": "P1", "a_b_c_A": [3.549, 3.524, 5.183], "volume_per_formula_unit_A3": 28.04, "mean_bond_A_and_coordination": {"Zn": [1.998, 3.9], "Ca": [2.233, 4.2]}, "framework's_bonds": {"ideal": 64, "lost": 0, "new": 4}, "largest_shift_from_an_ideal_site_A": 0.45, "HSE06_gap_eV": 3.67}, "rock-salt CaO": {"space_group": "Fm-3m", "a_b_c_A": [4.777, 4.777, 4.777], "volume_per_formula_unit_A3": 27.25, "mean_bond_A_and_coordination": {"Ca": [2.388, 6.0]}, "framework's_bonds": {"ideal": 48, "lost": 0, "new": 0}, "largest_shift_from_an_ideal_site_A": 0.0, "HSE06_gap_eV": 5.34}, "wurtzite ZnO": {"space_group": "P6_3mc", "a_b_c_A": [3.227, 3.229, 5.207], "volume_per_formula_unit_A3": 23.5, "mean_bond_A_and_coordination": {"Zn": [1.969, 4.0]}, "framework's_bonds": {"ideal": 16, "lost": 0, "new": 0}, "largest_shift_from_an_ideal_site_A": 0.03, "HSE06_gap_eV": 2.57}}, "run_times": ["a search with the learned potential PET-MAD, 4 runs (8 to 32 atoms): 34 to 125 s each on 16 vCPUs (AMD EPYC, Intel Xeon).", "PBEsol permittivity and Born charges by perturbation theory in Quantum ESPRESSO (32 atoms): 5,329 s on 32 vCPUs (Intel Xeon).", "PBEsol forces on displaced atoms in Quantum ESPRESSO, 3 runs (32 atoms): 647 to 798 s each on 32 vCPUs (AMD EPYC, Intel Xeon)."]}